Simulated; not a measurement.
{"series": "Core levels after adsorption of HfI4 on Si(100)", "what_changes": "how the surface is ended", "about": "These values are gathered from the members' own records, and the series may have further members that aren't given here. A pair of members is compared in the methods that have both. The methods disagree on it if two put it in opposite orders, each by more than any stated margin, and it's otherwise too close to tell if one is within that margin. Signs are counted likewise. A percentage is null where the mean size is within the margin. Agreement between methods doesn't show that they're right.", "quantities": [{"quantity": "Hf 4f7/2 binding energy from the clean face's vacuum level, in eV", "methods_and_checks": ["Plane-wave PAW DFT in VASP 6.6.1, as the difference of total energies with and without a core hole, corrected on a surface for the hole's periodic images. Each functional takes the same structure, which r²SCAN+rVV10 in our DFT code relaxed, mostly from a learned potential's proposal. Each element's binding energies are tied to one measured line, so the functionals' agreement on their size shows little, and it's their changes between members that test them. The runs have a frozen core, and on our test molecules r²SCAN's 2p shifts of Al, Si, P and S were on average 6 to 7% larger than all-electron PySCF's, by up to 0.6 eV, and some metals' were off by as large a share or more. A small shift whose initial- and final-state parts nearly cancel can be off by a larger one. A member with unlike atoms of an element gives the sort that its note names. Unless the quantity names an element, that atom can be of another element from one member to the next, as the one that binds comes first. Outside metals each face has its own zero, its vacuum level, so a change of binding energy between faces includes that of their potentials, and spectra wouldn't show it as it stands. Members can differ in their site and coverage, and their own records have the known errors."], "members": [{"member": "bare Si(100), with buckled dimers (p(2×2))", "note": "4f7/2 of Hf in HfI4, bonded to 4 I, and to 2 Si of the surface; its own record has a doubt; its sort is unchecked against measurements. Its energy was slow to settle, probably as electrons drifted into a level that the hole pulls down, so every functional's value may include some or all of that transfer.", "r²SCAN": 20.96, "HSE06": 20.94, "PBEsol": 20.68}, {"member": "Si(100)-(2×1), with one OH and one H on each dimer, and every OH on the same side of the row", "note": "4f7/2 of Hf in HfI4, bonded to 4 I, and to O of the surface; its own record has a doubt; its sort is unchecked against measurements. Its energy was slow to settle, probably as electrons drifted into a level that the hole pulls down, so every functional's value may include some or all of that transfer.", "r²SCAN": 21.56, "HSE06": 21.63, "PBEsol": 21.19}], "agreement": {"margin": 0.1, "all methods": {"on_each_member's_sign": {"agree": 2, "disagree": 0}, "on_each_pair's_order": {"agree": 1, "disagree": 0}}, "HSE06 against r²SCAN": {"on_each_member's_sign": {"agree": 2, "disagree": 0}, "on_each_pair's_order": {"agree": 1, "disagree": 0}, "mean_difference": 0.025, "mean_absolute_difference_as_percent_of_the_mean_size": 0.2, "mean_absolute_difference_in_changes_between_members_as_percent_of_their_mean_size": 15.0}, "PBEsol against r²SCAN": {"on_each_member's_sign": {"agree": 2, "disagree": 0}, "on_each_pair's_order": {"agree": 1, "disagree": 0}, "mean_difference": -0.325, "mean_absolute_difference_as_percent_of_the_mean_size": 1.5, "mean_absolute_difference_in_changes_between_members_as_percent_of_their_mean_size": 15.0}}}, {"quantity": "shift from free HfI4's Hf bonded to 4 I, in eV", "methods_and_checks": ["Plane-wave PAW DFT in VASP 6.6.1, as the difference of total energies with and without a core hole, corrected on a surface for the hole's periodic images. Each functional takes the same structure, which r²SCAN+rVV10 in our DFT code relaxed, mostly from a learned potential's proposal. Each element's binding energies are tied to one measured line, so the functionals' agreement on their size shows little, and it's their changes between members that test them. The runs have a frozen core, and on our test molecules r²SCAN's 2p shifts of Al, Si, P and S were on average 6 to 7% larger than all-electron PySCF's, by up to 0.6 eV, and some metals' were off by as large a share or more. A small shift whose initial- and final-state parts nearly cancel can be off by a larger one. A member with unlike atoms of an element gives the sort that its note names. Unless the quantity names an element, that atom can be of another element from one member to the next, as the one that binds comes first. Outside metals each face has its own zero, its vacuum level, so a change of binding energy between faces includes that of their potentials, and spectra wouldn't show it as it stands. Members can differ in their site and coverage, and their own records have the known errors."], "members": [{"member": "bare Si(100), with buckled dimers (p(2×2))", "note": "4f7/2 of Hf in HfI4, bonded to 4 I, and to 2 Si of the surface; counted from free HfI4's Hf bonded to 4 I; its own record has a doubt; its sort is unchecked against measurements. Its energy was slow to settle, probably as electrons drifted into a level that the hole pulls down, so every functional's value may include some or all of that transfer.", "r²SCAN": -2.34, "HSE06": -2.4, "PBEsol": -2.28}, {"member": "Si(100)-(2×1), with one OH and one H on each dimer, and every OH on the same side of the row", "note": "4f7/2 of Hf in HfI4, bonded to 4 I, and to O of the surface; counted from free HfI4's Hf bonded to 4 I; its own record has a doubt; its sort is unchecked against measurements. Its energy was slow to settle, probably as electrons drifted into a level that the hole pulls down, so every functional's value may include some or all of that transfer.", "r²SCAN": -1.73, "HSE06": -1.71, "PBEsol": -1.77}], "agreement": {"margin": 0.1, "all methods": {"on_each_member's_sign": {"agree": 2, "disagree": 0}, "on_each_pair's_order": {"agree": 1, "disagree": 0}}, "HSE06 against r²SCAN": {"on_each_member's_sign": {"agree": 2, "disagree": 0}, "on_each_pair's_order": {"agree": 1, "disagree": 0}, "mean_difference": -0.02, "mean_absolute_difference_as_percent_of_the_mean_size": 2.0, "mean_absolute_difference_in_changes_between_members_as_percent_of_their_mean_size": 13.1}, "PBEsol against r²SCAN": {"on_each_member's_sign": {"agree": 2, "disagree": 0}, "on_each_pair's_order": {"agree": 1, "disagree": 0}, "mean_difference": 0.01, "mean_absolute_difference_as_percent_of_the_mean_size": 2.5, "mean_absolute_difference_in_changes_between_members_as_percent_of_their_mean_size": 16.4}}}, {"quantity": "I 3d5/2 binding energy from the clean face's vacuum level, in eV", "methods_and_checks": ["Plane-wave PAW DFT in VASP 6.6.1, as the difference of total energies with and without a core hole, corrected on a surface for the hole's periodic images. Each functional takes the same structure, which r²SCAN+rVV10 in our DFT code relaxed, mostly from a learned potential's proposal. Each element's binding energies are tied to one measured line, so the functionals' agreement on their size shows little, and it's their changes between members that test them. The runs have a frozen core, and on our test molecules r²SCAN's 2p shifts of Al, Si, P and S were on average 6 to 7% larger than all-electron PySCF's, by up to 0.6 eV, and some metals' were off by as large a share or more. A small shift whose initial- and final-state parts nearly cancel can be off by a larger one. A member with unlike atoms of an element gives the sort that its note names. Unless the quantity names an element, that atom can be of another element from one member to the next, as the one that binds comes first. Outside metals each face has its own zero, its vacuum level, so a change of binding energy between faces includes that of their potentials, and spectra wouldn't show it as it stands. Members can differ in their site and coverage, and their own records have the known errors."], "members": [{"member": "bare Si(100), with buckled dimers (p(2×2))", "note": "3d5/2 of I in HfI4, bonded to Hf, and to Si of the surface; its sort is unchecked against measurements", "r²SCAN": 625.31, "HSE06": 625.31, "PBEsol": 625.21}, {"member": "Si(100)-(2×1), with one OH and one H on each dimer, and every OH on the same side of the row", "note": "3d5/2 of I in HfI4, bonded to Hf; its sort is unchecked against measurements", "r²SCAN": 624.08, "HSE06": 624.13, "PBEsol": 624.12}], "agreement": {"margin": 0.1, "all methods": {"on_each_member's_sign": {"agree": 2, "disagree": 0}, "on_each_pair's_order": {"agree": 1, "disagree": 0}}, "HSE06 against r²SCAN": {"on_each_member's_sign": {"agree": 2, "disagree": 0}, "on_each_pair's_order": {"agree": 1, "disagree": 0}, "mean_difference": 0.025, "mean_absolute_difference_as_percent_of_the_mean_size": 0.0, "mean_absolute_difference_in_changes_between_members_as_percent_of_their_mean_size": 4.1}, "PBEsol against r²SCAN": {"on_each_member's_sign": {"agree": 2, "disagree": 0}, "on_each_pair's_order": {"agree": 1, "disagree": 0}, "mean_difference": -0.03, "mean_absolute_difference_as_percent_of_the_mean_size": 0.0, "mean_absolute_difference_in_changes_between_members_as_percent_of_their_mean_size": 11.4}}}, {"quantity": "shift from free HfI4's I bonded to Hf, in eV", "methods_and_checks": ["Plane-wave PAW DFT in VASP 6.6.1, as the difference of total energies with and without a core hole, corrected on a surface for the hole's periodic images. Each functional takes the same structure, which r²SCAN+rVV10 in our DFT code relaxed, mostly from a learned potential's proposal. Each element's binding energies are tied to one measured line, so the functionals' agreement on their size shows little, and it's their changes between members that test them. The runs have a frozen core, and on our test molecules r²SCAN's 2p shifts of Al, Si, P and S were on average 6 to 7% larger than all-electron PySCF's, by up to 0.6 eV, and some metals' were off by as large a share or more. A small shift whose initial- and final-state parts nearly cancel can be off by a larger one. A member with unlike atoms of an element gives the sort that its note names. Unless the quantity names an element, that atom can be of another element from one member to the next, as the one that binds comes first. Outside metals each face has its own zero, its vacuum level, so a change of binding energy between faces includes that of their potentials, and spectra wouldn't show it as it stands. Members can differ in their site and coverage, and their own records have the known errors."], "members": [{"member": "bare Si(100), with buckled dimers (p(2×2))", "note": "3d5/2 of I in HfI4, bonded to Hf, and to Si of the surface; counted from free HfI4's I bonded to Hf; its sort is unchecked against measurements", "r²SCAN": -0.99, "HSE06": -1.03, "PBEsol": -1.11}, {"member": "Si(100)-(2×1), with one OH and one H on each dimer, and every OH on the same side of the row", "note": "3d5/2 of I in HfI4, bonded to Hf; counted from free HfI4's I bonded to Hf; its sort is unchecked against measurements", "r²SCAN": -2.22, "HSE06": -2.21, "PBEsol": -2.2}], "agreement": {"margin": 0.1, "all methods": {"on_each_member's_sign": {"agree": 2, "disagree": 0}, "on_each_pair's_order": {"agree": 1, "disagree": 0}}, "HSE06 against r²SCAN": {"on_each_member's_sign": {"agree": 2, "disagree": 0}, "on_each_pair's_order": {"agree": 1, "disagree": 0}, "mean_difference": -0.015, "mean_absolute_difference_as_percent_of_the_mean_size": 1.6, "mean_absolute_difference_in_changes_between_members_as_percent_of_their_mean_size": 4.1}, "PBEsol against r²SCAN": {"on_each_member's_sign": {"agree": 2, "disagree": 0}, "on_each_pair's_order": {"agree": 1, "disagree": 0}, "mean_difference": -0.05, "mean_absolute_difference_as_percent_of_the_mean_size": 4.4, "mean_absolute_difference_in_changes_between_members_as_percent_of_their_mean_size": 11.4}}}]}